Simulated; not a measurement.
{"formula": "Mn2FeSbO6", "space_group": "P2_1/c", "property": "relaxed structure and formation energy", "method": {"name": "r²SCAN+U (U = 1.7 eV on Mn and 2.5 eV on Fe)", "program": "dft", "known_error": "On oxides and halides with a U in our tests, it missed measured formation enthalpies by 0.03 eV per atom and volumes by 1% on average. Its competing phases and elements may have used any of our builds. Put on one zero, their energies agreed within 0.13 meV per atom in nine of ten, but about one magnetic run in fifty ended in another state."}, "notes": ["A learned potential took the relaxation's first steps, and DFT finished it. No distortion of lower symmetry was looked for, except any that an order of spins or orbitals brings, so the crystal may be unstable against one.", "The values with spin–orbit coupling rest on a further run, with no atom moved and the spins started along c. All the others leave it out.", "The hull is built from a list of measured and predicted phases of these elements, in the same method. Most of those were relaxed by a learned potential and then loosely by DFT, which in a few left the potential's cell as it was.", "The energies of the metals with a U, and of O₂, F₂ and Cl₂, each have a shift that is fitted to measured formation enthalpies.", "A label such as O1 counts that element's sites, in the structure's order.", "The formation energy is relative to Mn's fitted energy, Fe's fitted energy, rhombohedral Sb and O₂'s fitted energy.", "A real form can lie above another if it is made at high pressure or temperature. DFT can also misrank two forms, as r²SCAN puts rutile above anatase, and hcp Co above bcc.", "Its gap is called direct or indirect in the zone of the magnetic cell, which is twice as large as the crystal's primitive cell and folds its bands.", "In our tests on oxides, the gap in r²SCAN with a U missed measured ones by 0.5 eV on average, and was about as often too wide as too narrow.", "r²SCAN+U can choose the wrong magnetic order, or give one to a crystal that really has none."], "caution": "Some of these results are doubtful; see the notes after them.", "structure": {"cell": {"a": 5.24, "b": 5.396, "c": 9.255, "beta": 124.11}, "sites": [["Mn", "4e", 0.2337, 0.0491, 0.7464], ["Fe", "2a", 0, 0, 0], ["Sb", "2d", 0.5, 0, 0.5], ["O", "4e", 0.128, 0.19, 0.4398], ["O", "4e", 0.2478, 0.6946, 0.4322], ["O", "4e", 0.3766, 0.0581, 0.2552]], "relaxed_in": "r²SCAN+U (U = 1.7 eV on Mn and 2.5 eV on Fe)", "before_relaxation": {"source": "a calculated one from the Materials Project", "space_group": "P2_1/c", "cell": {"a": 5.318, "b": 5.466, "c": 9.368, "beta": 124.24}, "sites": [["Mn", "4e", 0.236, 0.0496, 0.747], ["Fe", "2a", 0, 0, 0], ["Sb", "2d", 0.5, 0, 0.5], ["O", "4e", 0.1297, 0.1905, 0.441], ["O", "4e", 0.2483, 0.6942, 0.4338], ["O", "4e", 0.3725, 0.0556, 0.254]]}}, "values": {"formation_energy_eV_per_atom": -1.829, "energy_above_hull_meV_per_atom": 40, "band_gap_eV": 1.8, "gap_is_direct": false, "least_direct_gap_eV": 1.86, "density_g_per_cm3": 5.88, "volume_Å3_per_atom": 10.83, "magnetic_order": "antiferromagnetic", "kind_of_order_is_decided_in_this_method": true, "net_moment_μB_per_formula_unit": 0.0, "formation_energy_with_spin_orbit_eV_per_atom": -1.825, "band_gap_with_spin_orbit_eV": 1.8, "dimensions_of_bonding": 3, "is_polar": false, "nearest_neighbours_Å": {"Sb–O": 1.98, "Fe–O": 1.99, "Mn–O": 2.13}, "neighbours": {"Mn": "8 O (4 at 2.13 to 2.23 and 4 at 2.52 to 2.79 Å) [1 more O at 3.24 Å]", "Fe": "6 O (2 at 1.99, 2 at 2.02 and 2 at 2.08 Å) [FeO₆ octahedron, angles 86 to 94°]", "Sb": "6 O (2 at 1.98, 2 at 1.99 and 2 at 2.00 Å) [SbO₆ octahedron]", "O1": "1 Sb at 1.99 Å, 1 Fe at 1.99 Å and 3 Mn (1 at 2.14, 1 at 2.57 and 1 at 2.68 Å)", "O2": "1 Sb at 1.98 Å, 1 Fe at 2.02 Å and 3 Mn (1 at 2.13, 1 at 2.52 and 1 at 2.79 Å)", "O3": "1 Sb at 2.00 Å, 1 Fe at 2.08 Å and 2 Mn at 2.13 and 2.23 Å"}, "shortest_distances_of_other_pairs_Å": {"Mn–Fe": 3.08, "Mn–Sb": 3.11, "Mn–Mn": 3.67, "Fe–Sb": 3.76}, "lowest_mixture_of_other_formulas": [{"formula": "MnFe2O4", "space_group": "Fd-3m", "share_of_atoms": 0.35, "formation_energy_eV_per_atom": -1.826}, {"formula": "MnSb2O6", "space_group": "P321", "share_of_atoms": 0.3, "formation_energy_eV_per_atom": -1.791, "structure_is_from": "the Materials Project"}, {"formula": "Mn3O4", "space_group": "I4_1/amd", "share_of_atoms": 0.233, "formation_energy_eV_per_atom": -2.061}, {"formula": "MnSb2O4", "space_group": "P4_2/mbc", "share_of_atoms": 0.117, "formation_energy_eV_per_atom": -1.671, "structure_is_from": "the Materials Project"}], "energy_above_that_mixture_meV_per_atom": 23}, "measured": ["The measured magnetic order is antiferromagnetic, in an incommensurate elliptical spiral, by neutron diffraction, at low temperature (Dos Santos García et al., Journal of Physics: Condensed Matter, 2013).", "The measured Néel temperature is about 60 K, from a peak in the magnetisation, on a polycrystal (Mathieu et al., arXiv:1210.4368, 2012).", "The measured Weiss temperature is about −180 K, fitted between 300 and 500 K, from the magnetic susceptibility, on a polycrystal (Mathieu et al., arXiv:1210.4368, 2012).", "A real order can be non-collinear, or repeat over a longer distance than any of the few arrangements that are calculated.", "Measured on Mn2FeSbO6 (ilmenite type, R-3): density 5.63 g/cm³.", "Measured on Mn2FeSbO6 (ilmenite-type, Fe/Sb disordered, R-3): saturation moment per atom 0.435 μB (ceramic, 10 K, SQUID magnetometry)."], "notes_on_the_results": {"notes": ["Through its 8 O, Mn shares faces with 1 Fe and 1 Sb, edges with 4 Mn, 2 Fe and 2 Sb, and corners with 6 Mn, 1 Fe and 1 Sb. Through its 6 O, Fe shares faces with 2 Mn, edges with 4 Mn, and corners with 2 Mn and 6 Sb. Through its 6 O, Sb shares faces with 2 Mn, edges with 4 Mn, and corners with 2 Mn and 6 Fe.", "The crystal lies 40 meV per atom above another structure of this formula, one from the Materials Project in space group R3. That structure has a formation energy of −1.869 eV per atom and 11.4 Å³ per atom, and is listed with 10 atoms in its primitive cell. On its own mesh of k-points, that structure's gap is 1.7 eV in r²SCAN+U (a full calculation may find another magnetic order, and a gap that differs by about 1 eV).", "The relaxed crystal is itself among the listed phases, one from the Materials Project, and the Materials Project or the COD lists a sample in its space group.", "In rougher runs, whose k-points may differ, another magnetic order lies only 2.6 meV per Mn or Fe atom above the one that is given, and has a gap in r²SCAN+U that is about 0.3 eV narrower.", "Occupations of the d shells' natural orbitals, out of 1 for each spin, with U = 2.5 eV on Fe and 1.7 eV on Mn: Mn, majority 1.00 × 2, 0.99 × 3 and minority 0.08, 0.07, 0.04, 0.03 × 2; Fe, majority 1.00 × 3, 0.99 × 2 and minority 0.25, 0.24, 0.10, 0.09, 0.08."]}, "run_times": {"relaxation_and_ground_state": ["r²SCAN+U single point, 9 runs (20 atoms, spin-polarised): from 13 s (48 k-points, light settings) to 81 s (200 k-points) on 4 vCPUs, summing to 3.7 min.", "r²SCAN+U single point, 18 runs (spin-polarised): from 6 s (40 atoms, 24 k-points, light settings) to 49 s (40 atoms, 96 k-points) on 16 vCPUs (AMD EPYC), summing to 3.8 min.", "r²SCAN+U relaxation, 2 runs (20 atoms, 48 k-points, spin-polarised): 28 s (5 steps) and 37 s (6 steps) on 4 vCPUs (Intel Xeon 6975P-C).", "r²SCAN+U relaxation (40 atoms, 24 k-points, spin-polarised, 5 steps): 19 s on 16 vCPUs (AMD EPYC).", "r²SCAN+U single point with band energies, 3 runs (40 atoms, spin-polarised): from 21 s (16 k-points, bands at 12 k-points) to 77 s (96 k-points, bands at 68 k-points) on 16 vCPUs (AMD EPYC), summing to 2.3 min.", "r²SCAN+U+SOC single point with band energies (40 atoms, 16 k-points, bands at 12 k-points): 7.5 min on 16 vCPUs (AMD EPYC).", "Together these used 4.0 vCPU-hours."]}}